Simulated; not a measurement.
{"formula": "CaAuSn2", "space_group": "Cmcm", "property": "optical response and colour of a metal", "method": {"name": "r²SCAN", "program": "dft", "known_error": "In our tests on 21 metals, its reflectance near 633 nm missed the measured one by 4 percentage points in the median, but by 19 to 28 in copper, TiN and AuAl₂, and in an earlier test by 38 in VN."}, "notes": ["The spectrum is that of independent particles, without local fields or spin–orbit coupling. The free electrons' damping isn't calculated, but taken as 0.1 eV. The transitions between bands are smeared by 0.1 eV, and their lifetimes, which would smooth peaks and dips, are left out.", "A reflectance is a flat surface's at normal incidence, and the colour is that of its mirror reflection in daylight. They and ε are means over polarisations. The film is free-standing and has that mean ε, and the sunlight is AM1.5G. The sphere is far smaller than the wavelength, and a value for a range is a mean over photon energy. The dip is the lowest clear local minimum from 390 to 750 nm, and its place is only rough.", "r²SCAN puts the filled d bands of Au too high, so any transitions from them begin too low, in a true metal by some tenths of an eV.", "The lowest plasmon is taken as the first energy at which ε₁ rises through zero with an ε₂ under 2, or under 5 if that zero is sharp. The strongest peak of energy loss can lie far higher. Over 8 eV ε₁ often grazes zero, so the plasmon can be many eV wide, and another zero could have counted. Its energy hasn't been tested against measurement.", "The remaining notes are on the crystal's structure and ground state.", "r²SCAN puts grey tin, the reference for Sn, about 0.1 eV per atom too far below white tin, the metal (against the real difference in Mehl et al., arXiv:2010.07168). So a metal's formation energy can be about 0.1 eV too high for each Sn atom, as our fit to measured intermetallics also finds, with a wide scatter. That changes its energy above the hull only where elemental Sn is a competing phase."], "values": {"unscreened_plasma_energy_of_free_electrons_eV": 4.66, "least_unscreened_plasma_energy_over_polarisations_eV": 3.89, "polarisation_of_plasmon_and_onset": "along c", "lowest_plasmon_eV": 12.07, "interband_onset_eV": null, "reflectance_percent": {"450 nm": 59, "550 nm": 54, "633 nm": 54, "650 nm": 54}, "permittivity_at_633_nm": {"ε1": 1.1, "ε2": 21}, "dip_in_reflectance": {"wavelength_nm": 690, "reflectance_percent": 53}, "interband_ε2": {"0.5 eV": 37, "0.75 eV": 40, "1 eV": 34, "1.25 eV": 24, "1.5 eV": 22, "2 eV": 20, "3 eV": 19, "5 eV": 4.6}, "colour_CIELAB": {"L*": 79, "a*": 1, "b*": -4, "C*": 4}, "sunlight_absorbed_by_an_opaque_piece_percent": 40, "daylight_through_a_10_nm_film_percent": 22, "width_of_hyperbolic_range_eV": 0.0, "absorption_of_a_small_sphere_in_water_um2_per_um3": {"400 to 700 nm": 12, "700 to 1350 nm": 5.7}, "mean_interband_ε2_from_800_to_2500_nm": 31}, "structure": {"cell": {"a": 4.509, "b": 11.703, "c": 7.514}, "sites": [["Ca", "4c", 0, 0.0817, 0.25], ["Au", "4c", 0, 0.8132, 0.25], ["Sn", "8f", 0, 0.3677, 0.0404]], "relaxed_in": "r²SCAN", "starting_structure": "a calculated one from the Alexandria database"}, "ground_state": {"method": "r²SCAN", "program": "dft", "energy_above_hull_meV_per_atom": 111, "magnetic_order": "none"}, "notes_on_the_results": {"notes": ["The free electrons' plasma energy is 4.66 eV (3.9 along a, 4.8 along b and 5.2 along c). The plasmon is given for light polarised along c, where the crystal conducts best. That polarisation's ε₁ first rises through zero at 1.75 eV, but with an ε₂ of 17 that is too damped to count as a plasmon. The lowest zero that is sharp, or has little loss, is the plasmon at 12.07 eV.", "For light polarised along c, the ε₂ of the transitions between bands is already over 1 at 0.3 eV, the lowest energy that is looked at, so no onset is given. A clear window, in which it stays under 1 just above the plasmon, is looked for only where the plasmon lies under 5 eV.", "At 633 nm, by axis, ε is 9.1 + 18i along a, −7.9 + 26i along b and 1.9 + 18i along c. Depending on the polarisation, it reflects 47% along a, 64% along b and 50% along c, a contrast of 17 points.", "The absorption of a small sphere of it in water has no strong, clear peak between 0.5 and 5 eV, but rises to 103 μm² per μm³ by 5 eV. The sphere's plasmon needs ε₁ near −3.5 and a small ε₂.", "From 1.16 eV to 2.88 eV, ε₁ is negative for one polarisation and positive for another. But to count as hyperbolic it has to be larger in size than ε₂ in both, and no such range is 0.05 eV wide. Within that stretch it comes nearest at 2.22 eV, where ε is 8.9 + 20i along a, −9.6 + 21i along b and 3.7 + 19i along c."]}, "run_times": {"this_property": ["r²SCAN single point with independent-particle optics (8 atoms, 288 k-points, 144-point k-mesh for the optics, 124 bands, k·p interpolation between the k-points): 2.4 min on 4 vCPUs (AMD EPYC)."]}}